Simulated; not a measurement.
{"formula": "C9H17B10NO", "space_group": "P-1", "property": "spin–orbit splittings at the band edges", "method": {"name": "r²SCAN with spin–orbit coupling", "program": "dft", "known_error": "In our tests on 11 semiconductors with no atom heavier than tellurium, r²SCAN's split-off energies were typically 5% under the measured ones (in Carrier and Wei, arXiv:cond-mat/0403409), while its gaps are usually too narrow, and its spin splittings have had only one test against measurement (Sakano et al., arXiv:1205.3005)."}, "notes": ["The bands, and so the gap, were made self-consistent with spin–orbit coupling, with no atom moved.", "The crystal has an inversion, which with time reversal keeps every level twofold, so no band's spins are split.", "Coordinates of k are in the reciprocal axes of the conventional cell.", "The remaining notes are on the crystal's structure and ground state.", "In a crystal of molecules, the gap in r²SCAN+rVV10 was typically 35 to 45% narrower than by G₀W₀ in our tests."], "values": {"r²SCAN_gap_without_the_coupling_eV": 3.86, "r²SCAN_gap_with_the_coupling_eV": 3.86, "valence_top_at": "near k = (0.08, 0, 0.42)", "conduction_bottom_at": "Γ", "valence_spin_splitting_meV": 0, "valence_spin_splitting_coefficient_α_eV_Å": 0, "conduction_spin_splitting_meV": 0, "conduction_spin_splitting_coefficient_α_eV_Å": 0}, "structure": {"cell": {"a": 6.942, "b": 9.495, "c": 12.169, "alpha": 104.86, "beta": 105.31, "gamma": 104.8}, "sites": [["C", "2i", 0.0296, 0.4778, 0.2614], ["C", "2i", 0.0415, 0.3943, 0.6764], ["C", "2i", 0.1383, 0.3978, 0.3514], ["C", "2i", 0.2134, 0.1382, 0.6067], ["C", "2i", 0.2355, 0.2205, 0.7247], ["C", "2i", 0.328, 0.0393, 0.5891], ["C", "2i", 0.3698, 0.2021, 0.8236], ["C", "2i", 0.4648, 0.0223, 0.6871], ["C", "2i", 0.4842, 0.1037, 0.8045], ["H", "2i", 0.0579, 0.1213, 0.3358], ["H", "2i", 0.0521, 0.2439, 0.9626], ["H", "2i", 0.1367, 0.3642, 0.8378], ["H", "2i", 0.1085, 0.1516, 0.5303], ["H", "2i", 0.1461, 0.4436, 0.4442], ["H", "2i", 0.1536, 0.5907, 0.1194], ["H", "2i", 0.2161, 0.952, 0.9324], ["H", "2i", 0.2677, 0.6378, 0.937], ["H", "2i", 0.2564, 0.7157, 0.7122], ["H", "2i", 0.2605, 0.0972, 0.1345], ["H", "2i", 0.3085, 0.9744, 0.497], ["H", "2i", 0.3846, 0.2651, 0.9152], ["H", "2i", 0.4082, 0.6449, 0.3757], ["H", "2i", 0.4117, 0.9097, 0.1181], ["H", "2i", 0.4816, 0.3516, 0.393], ["H", "2i", 0.4464, 0.0552, 0.3274], ["H", "2i", 0.4911, 0.4311, 0.1606], ["B", "2i", 0.0804, 0.8306, 0.8719], ["B", "2i", 0.0783, 0.2058, 0.28], ["B", "2i", 0.078, 0.2856, 0.068], ["B", "2i", 0.1131, 0.6542, 0.8804], ["B", "2i", 0.1154, 0.7054, 0.7499], ["B", "2i", 0.1404, 0.4835, 0.1531], ["B", "2i", 0.1972, 0.1992, 0.1674], ["B", "2i", 0.2999, 0.5201, 0.3051], ["B", "2i", 0.3323, 0.3438, 0.3139], ["B", "2i", 0.3334, 0.3939, 0.1829], ["O", "2i", 0.0202, 0.3644, 0.5694], ["N", "2i", 0.1276, 0.3251, 0.7504]], "relaxed_in": "r²SCAN+rVV10", "starting_structure": "a measured one from the Crystallography Open Database"}, "ground_state": {"method": "r²SCAN+rVV10", "program": "dft", "energy_above_hull_meV_per_atom": 239, "magnetic_order": "none"}, "notes_on_the_results": {"notes": ["Without the coupling, neither edge is a threefold level that lies clear of the other bands, so no split-off energy is given.", "The remaining notes are on the crystal's structure and ground state.", "Its volume ends 7% smaller than in the measured structure from which it began. The calculation leaves out thermal and zero-point expansion."]}, "run_times": {"this_property": ["r²SCAN single point, 2 runs (76 atoms): 17 s (18 k-points) and 32 s (72 k-points) on 16 vCPUs (Intel Xeon).", "r²SCAN single point with band energies, 2 runs (76 atoms, 18 k-points): 28 s (bands at 29 k-points) and 46 s (bands at 89 k-points) on 16 vCPUs (Intel Xeon).", "r²SCAN+SOC single point with band energies (76 atoms, 18 k-points, with a search for the band edges over many further k-points): 36 s on 16 vCPUs (Intel Xeon).", "Together these used 42 vCPU-minutes."]}}